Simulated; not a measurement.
{"formula": "Mg2Rh3Ga", "space_group": "Cmmm", "property": "optical response and colour of a metal", "method": {"name": "r²SCAN", "program": "dft", "known_error": "In our tests on 21 metals, its reflectance near 633 nm missed the measured one by 4 percentage points in the median, but by 19 to 28 in copper, TiN and AuAl₂, and in an earlier test by 38 in VN."}, "notes": ["The spectrum is that of independent particles, without local fields or spin–orbit coupling. The free electrons' damping isn't calculated, but taken as 0.1 eV. The transitions between bands are smeared by 0.1 eV, and their lifetimes, which would smooth peaks and dips, are left out.", "A reflectance is a flat surface's at normal incidence, and the colour is that of its mirror reflection in daylight. They and ε are means over polarisations. The film is free-standing and has that mean ε, and the sunlight is AM1.5G. The sphere is far smaller than the wavelength, and a value for a range is a mean over photon energy.", "The lowest plasmon is taken as the first energy at which ε₁ rises through zero with an ε₂ under 2, or under 5 if that zero is sharp. The strongest peak of energy loss can lie far higher. Over 8 eV ε₁ often grazes zero, so the plasmon can be many eV wide, and another zero could have counted. Its energy hasn't been tested against measurement."], "values": {"unscreened_plasma_energy_of_free_electrons_eV": 6.06, "least_unscreened_plasma_energy_over_polarisations_eV": 5.9, "polarisation_of_plasmon_and_onset": "none, as they are those of the mean ε", "lowest_plasmon_eV": 17.94, "interband_onset_eV": null, "reflectance_percent": {"450 nm": 50, "550 nm": 52, "633 nm": 53, "650 nm": 53}, "permittivity_at_633_nm": {"ε1": -2.8, "ε2": 14}, "interband_ε2": {"0.5 eV": 36, "0.75 eV": 27, "1 eV": 19, "1.25 eV": 13, "1.5 eV": 12, "2 eV": 14, "3 eV": 10, "5 eV": 5.4}, "plasmonic_quality_−ε1/ε2_at_633_nm": 0.19, "colour_CIELAB": {"L*": 77, "a*": 0, "b*": 2, "C*": 2}, "sunlight_absorbed_by_an_opaque_piece_percent": 37, "daylight_through_a_10_nm_film_percent": 31, "width_of_hyperbolic_range_eV": 0.0, "absorption_of_a_small_sphere_in_water_um2_per_um3": {"400 to 700 nm": 21, "700 to 1350 nm": 7.3}, "mean_interband_ε2_from_800_to_2500_nm": 20}, "structure": {"cell": {"a": 4.315, "b": 12.936, "c": 3.053}, "sites": [["Mg", "4i", 0, 0.3309, 0], ["Rh", "2c", 0.5, 0, 0.5], ["Rh", "4j", 0, 0.1592, 0.5], ["Ga", "2a", 0, 0, 0]], "relaxed_in": "r²SCAN", "starting_structure": "a calculated one from the Alexandria database"}, "ground_state": {"method": "r²SCAN", "program": "dft", "energy_above_hull_meV_per_atom": 6, "magnetic_order": "none"}, "notes_on_the_results": {"notes": ["The free electrons' plasma energy is 6.06 eV (5.9 along a, 5.9 along b and 6.4 along c). The mean ε₁ first rises through zero at 4.31 eV, but with an ε₂ of 5.2 that is too damped to count as a plasmon. The lowest zero that is sharp, or has little loss, is the plasmon at 17.94 eV.", "Up to 8 eV, the mean ε₂ of the transitions between bands has a local peak of 7.1 at 5.5 eV. It is already over 1 at 0.3 eV, the lowest energy that is looked at, so no onset is given. A clear window, in which it stays under 1 just above the plasmon, is looked for only where the plasmon lies under 5 eV.", "At 633 nm, depending on the polarisation, it reflects 54% along a, 55% along b and 48% along c, a contrast of 7 points.", "Between 0.5 and 5 eV, a small sphere of it in water absorbs with its most prominent peak at 4.16 eV, where its cross-section for each volume is 62 μm² per μm³ and ε is −0.95 + 5.8i for the polarisation that absorbs most. The sphere's plasmon needs ε₁ near −3.5 and a small ε₂.", "From 6.51 eV to 6.94 eV, ε₁ is negative for one polarisation and positive for another, and that is the widest of several such stretches. But to count as hyperbolic it has to be larger in size than ε₂ in both, and no such range is 0.05 eV wide. Within that stretch it comes nearest at 6.78 eV, where ε is 0.32 + 3.9i along a, 0.11 + 4.1i along b and −0.34 + 4.4i along c.", "The remaining notes are on the crystal's structure and ground state.", "The crystal lies 6 meV per atom above another structure of this formula, one built by analogy with a form of Mg₂Rh₃Sn, in space group P-3m1."]}, "run_times": {"this_property": ["r²SCAN single point with independent-particle optics (6 atoms, 672 k-points, 336-point k-mesh for the optics, 85 bands, k·p interpolation between the k-points): 69 s on 4 vCPUs (AMD EPYC)."]}}